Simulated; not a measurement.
{"material": "amorphous Ga₀.₉Si₀.₁O₁.₅₅ on monolayer MoTe₂", "family": "amorphous insulators on monolayer channels", "design": {"channel": "MoTe2", "host": "Ga", "guest": "Si", "share": 0.1, "nitrogen": 0}, "what": "one periodic stack of amorphous Ga₀.₉Si₀.₁O₁.₅₅ and monolayer MoTe₂, with two interfaces", "formula": "Ga60Mo12H8O108Si7Te24", "method": "A stack is periodic, with one perfect trigonal prismatic sheet of 12 formula units between the two faces of a film of the insulator. The film was melted and quenched alone by the learned potential PET-MAD, with every mass set to 25 u, and four hydrogens on each face, which extra anions balance (two H₂O in an oxide). Restraints kept it within 21 Å, the anions apart, and each hydrogen on an anion near its face. That potential, with D3's dispersion, laid the sheet on the film and set the stack's height. Then r²SCAN+rVV10 relaxed its atoms for up to about eight steps at Γ, and r²SCAN at one other k-point lined up the sheet and the film's middle by the potentials at their atoms. The insulator's edges are medians over 6 cells of the glass alone, which PET-MAD quenched and r²SCAN relaxed. They are from PBE0 with 1/ε∞ of exact exchange, in one snapshot of PET-MAD's zero-point and 300 K vibrations. The sheet is cut from the 2H crystal, as r²SCAN+rVV10 relaxes that. Its edges are the free sheet's in HSE06, each moved as spin–orbit coupling moves r²SCAN's. The code is our DFT code, but for the crystal, the spin–orbit shifts and the glass's ε∞, which are VASP's.", "check_against_measurements": {"summary": "This method failed its check, against 20 barriers for holes by photoemission on MoS₂ and WS₂ of one or more layers. A change of insulator was 1.31 eV off (root mean square), where 0.5 was allowed and predicting no change gives 1.28. The values were 1.0 eV off, and the worst, one each of TiO₂ and ZnO, 2.5 eV. Three changes of channel on silica were 0.95 eV off, against 0.57. Six conduction edges by internal photoemission were from 0.4 eV too low to 1.4 eV too high. These figures are from before hydrogen was tethered to the anions in the melt. The channel's gap, which the barrier for electrons subtracts, is unchecked, as are the density, the permittivity and the bonds.", "properties": {}}, "caveats": ["The barriers rest on the dipoles of the film's faces, which the potential and the assumed amount of hydrogen set, and the standard errors leave that out. The potential feels no long-range field, and nothing keeps a film unpolarised. So a stack's barriers are for the film's middle, between faces whose own can differ by 2 eV. An insulator that is grown on a sheet may meet it quite differently, and its screening of the sheet's gap isn't included.", "A stack has a gap if r²SCAN gives it over 0.3 eV at its one k-point. The others are averaged in, and the mean is unsound if they are the majority.", "By our own rule, a cell is partly crystallised if its cations' strongest Bragg peak is over half a perfect crystal's. Glassy ones have 0.15 to 0.4 of it, and some lie between.", "The hybrid's gaps of these glasses can miss those of real films by about 2 eV either way. Silica's is 9.9 eV against a measured 8.9 (Afanas'ev and Stesmans, 2000).", "The quick quench leaves defects in some films, such as molecules of water, or silicon with under four anions."], "this_stack": {"electron_barrier_ev": -0.207, "hole_barrier_ev": 3.998, "r2scan_gap_at_one_k_point_ev": 0.812}, "mean_of_all_stacks": {"electron_barrier_ev": -0.039, "hole_barrier_ev": 3.83, "percent_with_a_gap": 93.75}, "partly_crystallised": false, "strongest_bragg_peak_of_the_cations": 0.195, "closest_pair_across_without_hydrogen": {"atoms": "Te–O", "angstrom": 3.2}, "hydrogens_on_no_anion": 0, "oxygens_with_two_or_more_hydrogens": 0, "silicons_with_under_four_anions": 0, "quench_ps": 15.3, "structure_from_learned_potential": {"lattice_angstrom": [[12.271, 0.0, 0.0], [-6.135, 10.627, 0.0], [0.0, 0.0, 27.125]], "sites_fractional": [["Mo", 0.1797, 0.6706, 0.0685], ["Te", 0.8458, 0.336, 0.0037], ["Te", 0.8483, 0.3401, 0.1367], ["Mo", 0.3469, 0.004, 0.0701], ["Te", 0.0129, 0.6706, 0.0023], ["Te", 0.0132, 0.6711, 0.1348], ["Mo", 0.181, 0.1726, 0.0683], ["Te", 0.8471, 0.8389, 0.0024], ["Te", 0.8475, 0.8385, 0.1349], ["Mo", 0.3471, 0.5044, 0.0689], ["Te", 0.0131, 0.1714, 0.0024], ["Te", 0.0144, 0.1712, 0.1354], ["Mo", 0.5133, 0.8382, 0.0696], ["Te", 0.179, 0.5026, 0.0029], ["Te", 0.181, 0.5054, 0.1352], ["Mo", 0.5127, 0.3373, 0.0699], ["Te", 0.1821, 0.0049, 0.0027], ["Te", 0.1802, 0.007, 0.1344], ["Mo", 0.6804, 0.6731, 0.0689], ["Te", 0.348, 0.3381, 0.0021], ["Te", 0.3464, 0.3379, 0.1356], ["Mo", 0.847, 0.005, 0.0692], ["Te", 0.5127, 0.6718, 0.0025], ["Te", 0.5134, 0.6711, 0.1354], ["Mo", 0.6816, 0.1711, 0.0717], ["Te", 0.3469, 0.8379, 0.003], ["Te", 0.3452, 0.8362, 0.1357], ["Mo", 0.8474, 0.5046, 0.0692], ["Te", 0.5168, 0.1695, 0.006], ["Te", 0.5121, 0.1712, 0.1372], ["Mo", 0.0138, 0.8384, 0.0685], ["Te", 0.6799, 0.5045, 0.0041], ["Te", 0.6803, 0.5062, 0.1348], ["Mo", 0.0133, 0.3377, 0.0697], ["Te", 0.6804, 0.0057, 0.0037], ["Te", 0.6798, 0.0024, 0.1368], ["Ga", 0.2793, 0.4501, 0.8431], ["O", 0.5581, 0.9672, 0.5895], ["O", 0.8786, 0.531, 0.3007], ["O", 0.6097, 0.9474, 0.4038], ["Ga", 0.5692, 0.7131, 0.7786], ["Ga", 0.7891, 0.6482, 0.6504], ["Ga", 0.6984, 0.427, 0.3067], ["Ga", 0.3103, 0.203, 0.8723], ["Ga", 0.4364, 0.2114, 0.5009], ["O", 0.1044, 0.3291, 0.5329], ["Ga", 0.3174, 0.055, 0.3909], ["O", 0.9576, 0.4336, 0.6955], ["Ga", 0.6581, 0.6304, 0.3911], ["O", 0.2201, 0.5028, 0.6938], ["O", 0.1404, 0.13, 0.7848], ["Ga", 0.632, 0.4848, 0.496], ["O", 0.8944, 0.5844, 0.7427], ["Si", 0.3961, 0.3624, 0.4143], ["O", 0.4251, 0.9492, 0.8295], ["O", 0.2472, 0.947, 0.7461], ["Ga", 0.7325, 0.344, 0.406], ["O", 0.2457, 0.8137, 0.2928], ["Ga", 0.0364, 0.4183, 0.5049], ["O", 0.4824, 0.9855, 0.7177], ["O", 0.1572, 0.129, 0.8976], ["O", 0.1025, 0.5077, 0.3038], ["Ga", 0.3613, 0.0698, 0.6119], ["O", 0.0542, 0.5067, 0.7902], ["O", 0.3444, 0.1184, 0.8226], ["Ga", 0.7542, 0.6135, 0.7649], ["O", 0.3932, 0.0713, 0.5465], ["O", 0.7891, 0.3766, 0.8016], ["O", 0.8405, 0.6174, 0.8291], ["Si", 0.5454, 0.9925, 0.6489], ["O", 0.7282, 0.4693, 0.442], ["Ga", 0.17, 0.1857, 0.6288], ["Ga", 0.0554, 0.3606, 0.6844], ["O", 0.5582, 0.3825, 0.6372], ["O", 0.9923, 0.2386, 0.6384], ["O", 0.8498, 0.8096, 0.4088], ["Si", 0.3459, 0.5127, 0.7249], ["Ga", 0.8619, 0.6789, 0.3031], ["Ga", 0.7291, 0.2686, 0.5321], ["Ga", 0.2611, 0.8571, 0.8002], ["O", 0.0254, 0.7603, 0.5706], ["O", 0.6009, 0.4604, 0.7759], ["O", 0.8387, 0.5266, 0.6373], ["O", 0.1227, 0.4987, 0.4509], ["O", 0.8948, 0.1352, 0.4225], ["O", 0.2621, 0.3564, 0.6074], ["Si", 0.7343, 0.2319, 0.8192], ["O", 0.6344, 0.8883, 0.7878], ["Ga", 0.4175, 0.3519, 0.5907], ["O", 0.0835, 0.8637, 0.2313], ["Ga", 0.8269, 0.4051, 0.7368], ["Ga", 0.2283, 0.4736, 0.5706], ["O", 0.7414, 0.757, 0.7766], ["O", 0.0629, 0.0965, 0.4986], ["O", 0.9958, 0.2593, 0.3421], ["O", 0.6533, 0.642, 0.4604], ["Ga", 0.1275, 0.6916, 0.5415], ["O", 0.7921, 0.7239, 0.5942], ["O", 0.898, 0.8463, 0.5182], ["O", 0.9973, 0.8193, 0.3282], ["O", 0.5206, 0.9358, 0.4945], ["O", 0.5064, 0.6098, 0.832], ["Ga", 0.3794, 0.9518, 0.5012], ["O", 0.8557, 0.2144, 0.8197], ["O", 0.6123, 0.7359, 0.3533], ["Ga", 0.2911, 0.8543, 0.6961], ["O", 0.6801, 0.5832, 0.7002], ["Ga", 0.5328, 0.4766, 0.8337], ["Ga", 0.0701, 0.8819, 0.6268], ["Ga", 0.4174, 0.7849, 0.5863], ["O", 0.2732, 0.5013, 0.7787], ["O", 0.9036, 0.4519, 0.403], ["O", 0.4104, 0.8473, 0.6508], ["O", 0.761, 0.2681, 0.5997], ["O", 0.477, 0.4949, 0.3834], ["Ga", 0.4793, 0.1124, 0.8529], ["O", 0.6088, 0.0029, 0.312], ["O", 0.2879, 0.5537, 0.8916], ["Ga", 0.4806, 0.6121, 0.5469], ["Ga", 0.4256, 0.9149, 0.299], ["Si", 0.0531, 0.1356, 0.7383], ["O", 0.4268, 0.6742, 0.429], ["Si", 0.9405, 0.1247, 0.3687], ["O", 0.4352, 0.2215, 0.7286], ["Ga", 0.1896, 0.2564, 0.5005], ["O", 0.2947, 0.8072, 0.5483], ["O", 0.5575, 0.7798, 0.5523], ["Ga", 0.0556, 0.1297, 0.8499], ["O", 0.1098, 0.3077, 0.8457], ["O", 0.2684, 0.3541, 0.4396], ["O", 0.4675, 0.6525, 0.7248], ["O", 0.6255, 0.4522, 0.8815], ["Ga", 0.7401, 0.0732, 0.4492], ["O", 0.8775, 0.3982, 0.5028], ["O", 0.3895, 0.0841, 0.4544], ["O", 0.34, 0.2295, 0.3825], ["O", 0.0565, 0.0856, 0.3716], ["O", 0.4458, 0.2017, 0.9051], ["Ga", 0.8134, 0.9317, 0.79], ["O", 0.4023, 0.751, 0.3251], ["O", 0.366, 0.6139, 0.5989], ["O", 0.1061, 0.5372, 0.5597], ["O", 0.741, 0.932, 0.4831], ["Ga", 0.7793, 0.8128, 0.4678], ["O", 0.6839, 0.3173, 0.7006], ["O", 0.4884, 0.3582, 0.4557], ["O", 0.7214, 0.5754, 0.3423], ["O", 0.3258, 0.1929, 0.624], ["Ga", 0.2772, 0.5205, 0.4456], ["O", 0.5387, 0.5002, 0.552], ["O", 0.6299, 0.1416, 0.7768], ["O", 0.6073, 0.3166, 0.5255], ["O", 0.0502, 0.6791, 0.4782], ["O", 0.9622, 0.7599, 0.6701], ["O", 0.2275, 0.3101, 0.2997], ["Ga", 0.438, 0.6362, 0.362], ["Ga", 0.7001, 0.3605, 0.633], ["O", 0.3303, 0.2615, 0.5303], ["O", 0.6189, 0.4049, 0.2495], ["O", 0.3327, 0.5246, 0.5114], ["O", 0.6923, 0.0599, 0.6675], ["Ga", 0.1528, 0.7689, 0.4251], ["O", 0.7381, 0.1326, 0.5125], ["Ga", 0.9823, 0.6124, 0.6789], ["O", 0.9127, 0.0196, 0.738], ["Ga", 0.5289, 0.4064, 0.7078], ["O", 0.8111, 0.6961, 0.2429], ["Ga", 0.2801, 0.1116, 0.7582], ["O", 0.6537, 0.2895, 0.3451], ["O", 0.449, 0.9807, 0.2368], ["Ga", 0.2096, 0.1794, 0.3337], ["O", 0.1471, 0.6855, 0.6957], ["O", 0.2668, 0.5211, 0.3667], ["O", 0.6467, 0.191, 0.8679], ["Ga", 0.2293, 0.6686, 0.3256], ["Ga", 0.9542, 0.0158, 0.5477], ["Si", 0.8812, 0.7247, 0.5505], ["O", 0.3169, 0.769, 0.7599], ["O", 0.1146, 0.67, 0.3707], ["O", 0.4255, 0.0167, 0.3557], ["O", 0.1153, 0.7544, 0.8296], ["O", 0.0462, 0.27, 0.7431], ["O", 0.8234, 0.0284, 0.578], ["Ga", 0.5436, 0.1615, 0.7169], ["Ga", 0.5362, 0.9581, 0.778], ["O", 0.2336, 0.9264, 0.6424], ["O", 0.3145, 0.8352, 0.4451], ["O", 0.8982, 0.0027, 0.8456], ["O", 0.8358, 0.004, 0.338], ["O", 0.1436, 0.1436, 0.6941], ["O", 0.1504, 0.918, 0.411], ["O", 0.816, 0.5947, 0.5196], ["Ga", 0.5972, 0.1044, 0.3618], ["O", 0.379, 0.407, 0.7114], ["Ga", 0.9832, 0.5158, 0.3455], ["O", 0.2333, 0.0452, 0.3233], ["Ga", 0.1499, 0.389, 0.3266], ["O", 0.3652, 0.3607, 0.8468], ["Ga", 0.6691, 0.9089, 0.346], ["O", 0.5089, 0.1092, 0.6458], ["Ga", 0.8218, 0.1468, 0.6225], ["Ga", 0.1502, 0.8909, 0.2929], ["Ga", 0.9837, 0.6143, 0.8067], ["Ga", 0.8916, 0.5363, 0.4673], ["O", 0.6792, 0.1793, 0.4198], ["Ga", 0.0134, 0.3368, 0.8024], ["Ga", 0.0064, 0.9136, 0.3843], ["Ga", 0.4686, 0.8351, 0.4406], ["Ga", 0.663, 0.9576, 0.54], ["Ga", 0.1953, 0.6031, 0.7463], ["O", 0.0586, 0.0187, 0.6021], ["H", 0.8891, 0.7551, 0.2267], ["H", 0.5374, 0.0414, 0.2348], ["H", 0.654, 0.4883, 0.2356], ["H", 0.1302, 0.8336, 0.2129], ["H", 0.7799, 0.5472, 0.8496], ["H", 0.5207, 0.2869, 0.904], ["H", 0.6371, 0.5026, 0.9105], ["H", 0.3707, 0.6263, 0.8885]]}, "structure_after_r2scan": {"lattice_angstrom": [[12.271, 0.0, 0.0], [-6.135, 10.627, 0.0], [0.0, 0.0, 27.125]], "sites_fractional": [["Mo", 0.236, 0.67, 0.0707], ["Te", 0.9026, 0.3366, 0.0047], ["Te", 0.9021, 0.3374, 0.1387], ["Mo", 0.4014, 0.0016, 0.071], ["Te", 0.0679, 0.6693, 0.0047], ["Te", 0.0688, 0.67, 0.1365], ["Mo", 0.2343, 0.17, 0.0706], ["Te", 0.9015, 0.8373, 0.0037], ["Te", 0.8997, 0.8366, 0.1359], ["Mo", 0.4008, 0.5032, 0.0712], ["Te", 0.067, 0.1714, 0.0049], ["Te", 0.0676, 0.1688, 0.1374], ["Mo", 0.5673, 0.8367, 0.0703], ["Te", 0.2335, 0.5018, 0.005], ["Te", 0.2356, 0.5043, 0.1379], ["Mo", 0.5673, 0.3369, 0.0712], ["Te", 0.2345, 0.0024, 0.0047], ["Te", 0.2361, 0.0043, 0.1367], ["Mo", 0.7344, 0.6703, 0.0702], ["Te", 0.4004, 0.3376, 0.0051], ["Te", 0.4005, 0.3362, 0.1376], ["Mo", 0.9005, 0.0031, 0.0705], ["Te", 0.5668, 0.6692, 0.0041], ["Te", 0.5683, 0.6705, 0.137], ["Mo", 0.7381, 0.1709, 0.0718], ["Te", 0.4009, 0.8362, 0.0038], ["Te", 0.4015, 0.8356, 0.1374], ["Mo", 0.9013, 0.5019, 0.0712], ["Te", 0.5715, 0.1696, 0.0067], ["Te", 0.5686, 0.1703, 0.1372], ["Mo", 0.0675, 0.8371, 0.0706], ["Te", 0.7351, 0.5025, 0.0053], ["Te", 0.7347, 0.5043, 0.137], ["Mo", 0.0677, 0.3373, 0.0719], ["Te", 0.735, 0.0043, 0.0043], ["Te", 0.7342, 0.0018, 0.1375], ["Ga", 0.2837, 0.4598, 0.8411], ["O", 0.5472, 0.9669, 0.5894], ["O", 0.867, 0.5345, 0.2982], ["O", 0.6032, 0.942, 0.4055], ["Ga", 0.5564, 0.7097, 0.7764], ["Ga", 0.7803, 0.6484, 0.65], ["Ga", 0.6863, 0.4336, 0.3066], ["Ga", 0.3064, 0.2039, 0.8764], ["Ga", 0.4261, 0.2112, 0.501], ["O", 0.0942, 0.3293, 0.5323], ["Ga", 0.3066, 0.0558, 0.3909], ["O", 0.9475, 0.4322, 0.6932], ["Ga", 0.6459, 0.6307, 0.391], ["O", 0.2095, 0.4999, 0.6909], ["O", 0.1333, 0.1273, 0.7815], ["Ga", 0.6217, 0.4846, 0.496], ["O", 0.8863, 0.5835, 0.7412], ["Si", 0.3863, 0.3624, 0.4143], ["O", 0.4198, 0.9499, 0.8272], ["O", 0.2435, 0.9479, 0.7464], ["Ga", 0.723, 0.3444, 0.4052], ["O", 0.2347, 0.8167, 0.2928], ["Ga", 0.0256, 0.4183, 0.5046], ["O", 0.4778, 0.9873, 0.717], ["O", 0.1483, 0.1169, 0.895], ["O", 0.0918, 0.5095, 0.3041], ["Ga", 0.3516, 0.0702, 0.612], ["O", 0.0447, 0.5044, 0.788], ["O", 0.3451, 0.1282, 0.8233], ["Ga", 0.7448, 0.6102, 0.7648], ["O", 0.384, 0.0715, 0.5467], ["O", 0.7811, 0.378, 0.8], ["O", 0.8357, 0.6206, 0.8268], ["Si", 0.5355, 0.9929, 0.6491], ["O", 0.7165, 0.4655, 0.4431], ["Ga", 0.1594, 0.1856, 0.6262], ["Ga", 0.045, 0.3582, 0.6837], ["O", 0.5484, 0.3821, 0.6366], ["O", 0.9814, 0.2396, 0.6365], ["O", 0.8395, 0.8132, 0.4087], ["Si", 0.3358, 0.5106, 0.7217], ["Ga", 0.8515, 0.6843, 0.303], ["Ga", 0.7189, 0.2692, 0.5315], ["Ga", 0.2557, 0.8541, 0.7995], ["O", 0.0156, 0.7602, 0.5701], ["O", 0.5899, 0.4591, 0.7759], ["O", 0.8288, 0.5265, 0.6359], ["O", 0.1124, 0.5005, 0.4511], ["O", 0.8857, 0.1364, 0.4223], ["O", 0.2522, 0.3571, 0.6059], ["Si", 0.7299, 0.2348, 0.819], ["O", 0.6253, 0.8853, 0.786], ["Ga", 0.4077, 0.3524, 0.5904], ["O", 0.0537, 0.8578, 0.2339], ["Ga", 0.82, 0.4049, 0.7356], ["Ga", 0.2182, 0.4745, 0.5698], ["O", 0.7279, 0.7516, 0.7767], ["O", 0.0529, 0.0975, 0.4982], ["O", 0.9841, 0.2594, 0.3415], ["O", 0.6432, 0.6424, 0.4606], ["Ga", 0.1173, 0.6918, 0.5408], ["O", 0.7829, 0.7243, 0.5939], ["O", 0.8883, 0.8458, 0.5177], ["O", 0.9886, 0.8193, 0.3299], ["O", 0.5095, 0.9348, 0.4945], ["O", 0.4837, 0.5991, 0.8278], ["Ga", 0.3693, 0.9525, 0.5009], ["O", 0.8532, 0.2216, 0.8223], ["O", 0.5998, 0.7346, 0.353], ["Ga", 0.2802, 0.8521, 0.6956], ["O", 0.6718, 0.5814, 0.6999], ["Ga", 0.5277, 0.4768, 0.8355], ["Ga", 0.0604, 0.8824, 0.6259], ["Ga", 0.4074, 0.786, 0.5858], ["O", 0.2624, 0.4973, 0.7753], ["O", 0.8933, 0.4551, 0.402], ["O", 0.4, 0.8477, 0.6506], ["O", 0.7505, 0.2677, 0.599], ["O", 0.4669, 0.4949, 0.3838], ["Ga", 0.4707, 0.1085, 0.8541], ["O", 0.5966, 0.0019, 0.3129], ["O", 0.2548, 0.5564, 0.8825], ["Ga", 0.4701, 0.6129, 0.5459], ["Ga", 0.4144, 0.9182, 0.2993], ["Si", 0.0426, 0.1332, 0.7364], ["O", 0.4152, 0.6739, 0.4288], ["Si", 0.9305, 0.1251, 0.3682], ["O", 0.4278, 0.2211, 0.7283], ["Ga", 0.1801, 0.2571, 0.5001], ["O", 0.2839, 0.8077, 0.5483], ["O", 0.5476, 0.7805, 0.5518], ["Ga", 0.0522, 0.1296, 0.8484], ["O", 0.1121, 0.3074, 0.843], ["O", 0.2582, 0.3533, 0.4396], ["O", 0.4568, 0.6512, 0.7218], ["O", 0.6356, 0.4764, 0.8814], ["Ga", 0.7302, 0.0729, 0.4483], ["O", 0.8672, 0.3985, 0.5026], ["O", 0.3797, 0.0848, 0.4545], ["O", 0.3301, 0.2295, 0.3828], ["O", 0.047, 0.0873, 0.3712], ["O", 0.4282, 0.1778, 0.9094], ["Ga", 0.8045, 0.9274, 0.7885], ["O", 0.389, 0.7507, 0.3254], ["O", 0.3557, 0.615, 0.598], ["O", 0.0964, 0.5378, 0.5592], ["O", 0.7374, 0.9363, 0.4846], ["Ga", 0.7687, 0.8132, 0.4676], ["O", 0.6754, 0.3193, 0.6998], ["O", 0.478, 0.358, 0.456], ["O", 0.7196, 0.5769, 0.3469], ["O", 0.3154, 0.193, 0.6233], ["Ga", 0.2658, 0.5196, 0.4443], ["O", 0.5276, 0.5003, 0.5517], ["O", 0.6314, 0.1431, 0.7749], ["O", 0.5963, 0.3167, 0.5264], ["O", 0.0393, 0.6803, 0.4779], ["O", 0.9534, 0.7595, 0.6691], ["O", 0.2187, 0.3134, 0.3006], ["Ga", 0.4256, 0.6366, 0.3615], ["Ga", 0.6903, 0.3608, 0.632], ["O", 0.3198, 0.2609, 0.5301], ["O", 0.5866, 0.4078, 0.2555], ["O", 0.3222, 0.5249, 0.5106], ["O", 0.6833, 0.0604, 0.6668], ["Ga", 0.1423, 0.7703, 0.4246], ["O", 0.7261, 0.1329, 0.5114], ["Ga", 0.973, 0.6113, 0.6776], ["O", 0.9028, 0.015, 0.7361], ["Ga", 0.5207, 0.4053, 0.7075], ["O", 0.766, 0.6949, 0.2518], ["Ga", 0.2758, 0.1118, 0.7601], ["O", 0.6464, 0.2928, 0.3437], ["O", 0.4303, 0.994, 0.2405], ["Ga", 0.201, 0.1809, 0.3328], ["O", 0.1378, 0.6833, 0.6942], ["O", 0.2559, 0.5178, 0.3678], ["O", 0.6382, 0.1931, 0.8662], ["Ga", 0.2166, 0.6721, 0.3237], ["Ga", 0.941, 0.0148, 0.5461], ["Si", 0.8715, 0.7249, 0.55], ["O", 0.3084, 0.7667, 0.7578], ["O", 0.1032, 0.6714, 0.3703], ["O", 0.4161, 0.0185, 0.357], ["O", 0.1078, 0.7522, 0.8267], ["O", 0.033, 0.2661, 0.7422], ["O", 0.8121, 0.0285, 0.5777], ["Ga", 0.5376, 0.1629, 0.7167], ["Ga", 0.5343, 0.9622, 0.7768], ["O", 0.2233, 0.9265, 0.6424], ["O", 0.3036, 0.835, 0.4452], ["O", 0.8936, 0.0051, 0.8423], ["O", 0.8251, 0.0045, 0.3378], ["O", 0.1295, 0.1455, 0.6907], ["O", 0.1409, 0.9204, 0.412], ["O", 0.8056, 0.5944, 0.5194], ["Ga", 0.5884, 0.113, 0.3584], ["O", 0.371, 0.4063, 0.7081], ["Ga", 0.9705, 0.5201, 0.344], ["O", 0.2218, 0.0452, 0.3233], ["Ga", 0.1379, 0.39, 0.3266], ["O", 0.3629, 0.3638, 0.8531], ["Ga", 0.6587, 0.9084, 0.3462], ["O", 0.4996, 0.1102, 0.6456], ["Ga", 0.8117, 0.1472, 0.6217], ["Ga", 0.1381, 0.8926, 0.2912], ["Ga", 0.9751, 0.6114, 0.8055], ["Ga", 0.8813, 0.5362, 0.4666], ["O", 0.6707, 0.1788, 0.4175], ["Ga", 0.0115, 0.3379, 0.8033], ["Ga", 0.9969, 0.9157, 0.3844], ["Ga", 0.4578, 0.8351, 0.4401], ["Ga", 0.6519, 0.9583, 0.5395], ["Ga", 0.1866, 0.6005, 0.745], ["O", 0.047, 0.0174, 0.6004], ["H", 0.8252, 0.7556, 0.2286], ["H", 0.5166, 0.0576, 0.2348], ["H", 0.6119, 0.4889, 0.2408], ["H", 0.0857, 0.8199, 0.2111], ["H", 0.7761, 0.5636, 0.8522], ["H", 0.5057, 0.2521, 0.92], ["H", 0.6333, 0.5136, 0.9126], ["H", 0.3311, 0.6352, 0.8877]]}, "definitions": "The barrier for holes is the channel's valence edge less the insulator's, and that for electrons is the insulator's conduction edge less the channel's. By our own rule, the glass's valence edge passes over one filled level for every 20 anions, which in oxides usually puts it 0.2 to 0.7 eV under the highest, and with nitrogen can put it further. Its conduction edge passes over up to as many empty levels that are spread over fewer than ten atoms.", "run_times": ["r²SCAN and HSE06 on the channel in our DFT code, 2 runs (3 to 12 atoms): 17 to 235 s each on 16 vCPUs (AMD EPYC, Intel Xeon).", "melt, quench and vibrations of the glass with PET-MAD, 6 runs (125 atoms): 2,671 to 3,158 s each on 4 vCPUs (AMD EPYC).", "r²SCAN relaxation of the glass in our DFT code, 6 runs (125 atoms): 157 to 601 s each on 16 vCPUs (AMD EPYC, Intel Xeon).", "levels of the glass in our DFT code, once with HSE06 and twice with dielectric-dependent PBE0, 6 runs (125 atoms): 372 to 672 s each on 16 vCPUs (AMD EPYC).", "melt and quench of the film with PET-MAD, 16 runs (183 atoms): 2,686 to 5,617 s each on 4 vCPUs (AMD EPYC).", "relaxation of the sheet on the film with PET-MAD and D3, 16 runs (219 atoms): 542 to 863 s each on 4 vCPUs (AMD EPYC).", "r²SCAN+rVV10 relaxation of the stack in our DFT code, 16 runs (219 atoms): 113 to 386 s each on 16 vCPUs (AMD EPYC, Intel Xeon)."]}